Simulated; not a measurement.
{"formula": "MnBe12", "space_group": "I4/mmm", "property": "optical response and colour of a metal", "method": {"name": "r²SCAN", "program": "dft", "known_error": "In our tests on 21 metals, its reflectance near 633 nm missed the measured one by 4 percentage points in the median, but by 19 to 28 in copper, TiN and AuAl₂, and in an earlier test by 38 in VN."}, "notes": ["The spectrum is that of independent particles, without local fields or spin–orbit coupling. The free electrons' damping isn't calculated, but taken as 0.1 eV. The transitions between bands are smeared by 0.1 eV, and their lifetimes, which would smooth peaks and dips, are left out.", "A reflectance is a flat surface's at normal incidence, and the colour is that of its mirror reflection in daylight. They and ε are means over polarisations. The film is free-standing and has that mean ε, and the sunlight is AM1.5G. The sphere is far smaller than the wavelength, and a value for a range is a mean over photon energy. The dip is the lowest clear local minimum from 390 to 750 nm, and its place is only rough.", "These are the figures of the magnetic order that is given, and can change much with that order. The plasma energy and colour can be far off if the moments are false.", "The lowest plasmon is taken as the first energy at which ε₁ rises through zero with an ε₂ under 2, or under 5 if that zero is sharp. The strongest peak of energy loss can lie far higher. Over 8 eV ε₁ often grazes zero, so the plasmon can be many eV wide, and another zero could have counted. Its energy hasn't been tested against measurement.", "The remaining notes are on the crystal's structure and ground state.", "r²SCAN can give a metal moments that are too large, or that the real one lacks, and can choose the wrong order."], "values": {"unscreened_plasma_energy_of_free_electrons_eV": 4.2, "least_unscreened_plasma_energy_over_polarisations_eV": 3.76, "polarisation_of_plasmon_and_onset": "along c", "lowest_plasmon_eV": 19.97, "interband_onset_eV": null, "reflectance_percent": {"450 nm": 49, "550 nm": 46, "633 nm": 48, "650 nm": 48}, "permittivity_at_633_nm": {"ε1": 4.4, "ε2": 17}, "dip_in_reflectance": {"wavelength_nm": 540, "reflectance_percent": 46}, "interband_ε2": {"0.5 eV": 31, "0.75 eV": 27, "1 eV": 29, "1.25 eV": 28, "1.5 eV": 22, "2 eV": 17, "3 eV": 17, "5 eV": 12}, "colour_CIELAB": {"L*": 74, "a*": 1, "b*": -2, "C*": 3}, "sunlight_absorbed_by_an_opaque_piece_percent": 46, "daylight_through_a_10_nm_film_percent": 26, "width_of_hyperbolic_range_eV": 0.0, "absorption_of_a_small_sphere_in_water_um2_per_um3": {"400 to 700 nm": 12, "700 to 1350 nm": 5.6}, "mean_interband_ε2_from_800_to_2500_nm": 27}, "structure": {"cell": {"a": 7.211, "c": 4.114}, "sites": [["Mn", "2a", 0, 0, 0], ["Be", "8f", 0.25, 0.25, 0.25], ["Be", "8i", 0.3482, 0, 0], ["Be", "8j", 0.2857, 0.5, 0]], "relaxed_in": "r²SCAN", "starting_structure": "a calculated one from the Materials Project"}, "ground_state": {"method": "r²SCAN", "program": "dft", "energy_above_hull_meV_per_atom": 9, "magnetic_order": "ferromagnetic"}, "notes_on_the_results": {"notes": ["The free electrons' plasma energy is 4.20 eV (3.8 across c and 5.0 along c). The plasmon is given for light polarised along c, where the crystal conducts best. That polarisation's ε₁ first rises through zero at 1.06 eV, but with an ε₂ of 27 that is too damped to count as a plasmon. The lowest zero that is sharp, or has little loss, is the plasmon at 19.97 eV.", "For light polarised along c, the ε₂ of the transitions between bands is already over 1 at 0.3 eV, the lowest energy that is looked at, so no onset is given. A clear window, in which it stays under 1 just above the plasmon, is looked for only where the plasmon lies under 5 eV.", "The absorption of a small sphere of it in water has no strong, clear peak between 0.5 and 5 eV, but rises to 45 μm² per μm³ by 5 eV. The sphere's plasmon needs ε₁ near −3.5 and a small ε₂.", "From 3.34 eV to 3.90 eV, ε₁ is negative for one polarisation and positive for another, and that is the widest of several such stretches. But to count as hyperbolic it has to be larger in size than ε₂ in both, and no such range is 0.05 eV wide. Within that stretch it comes nearest at 3.52 eV, where ε is 3.0 + 17i across c and −3.0 + 16i along c."]}, "run_times": {"this_property": ["r²SCAN single point with independent-particle optics (13 atoms, 864 k-points, 44 empty bands, spin-polarised): 78 s on 16 vCPUs (AMD EPYC)."]}}